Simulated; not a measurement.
{"formula": "C8H12N2NiO4S2", "space_group": "P2_1", "property": "orbital make-up of the electronic states", "method": {"name": "r²SCAN+rVV10, with Löwdin's projections of the states", "program": "our DFT code", "known_error": "In our tests on 61 crystals, our DFT code and VASP agreed within 0.05 eV on a centre and 1 point on a share nine times in ten, but another choice of orbitals often changes a share by 10 to 60% of itself, and typically moves a centre by 0.1 eV, or by 0.3 for an early metal's d and 0.7 for a metal's p."}, "notes": ["Our DFT code projects the states on free atoms' orbitals, made orthogonal by Löwdin's method, and our own script averages over energy, so counts and shares are approximate.", "A shell's centre is the mean energy of the middle 80% of its filled states, over all its element's atoms, and its marks are the means around their 10% and 90% points. Its count includes its share of the bonds, so a formally empty shell has one too.", "Energies are from the valence-band top, and states are counted down to −12 eV. A shell may have gaps between its marks, so its centre is a mean and needn't be a level. Weight in a distant band can pull a mark far out, and the centre too.", "The shares of the highest filled and the lowest empty state are means over any states that are degenerate with them. Those within 0.3 eV can differ, since a flatter band nearby can outweigh that state.", "The rest of the states lies in shells that aren't named, such as most elements' outer s, or in no orbital, as between the atoms. Most metals' empty p shells aren't projected on, so their neighbours' counts and shares take in part of that weight.", "The remaining notes are on the crystal's structure and ground state.", "Without a U, the gap in r²SCAN+rVV10 of a compound with moments on an open d shell can be several times too narrow.", "r²SCAN+rVV10 can choose the wrong magnetic order, or give one to a crystal that really has none."], "caution": "Some of these results are doubtful; see the notes after them.", "structure": {"cell": {"a": 5.864, "b": 9.956, "c": 9.74, "beta": 88.83}, "sites": [["N", "2a", 0.0302, 0, 0.1229], ["N", "2a", 0.2623, 0.0797, 0.7302], ["H", "2a", 0.1428, 0.2228, 0.3114], ["H", "2a", 0.0778, 0.4213, 0.8925], ["H", "2a", 0.1344, 0.27, 0.6752], ["H", "2a", 0.1553, 0.0394, 0.6603], ["H", "2a", 0.1311, 0.6981, 0.6133], ["H", "2a", 0.2053, 0.5725, 0.3912], ["H", "2a", 0.237, 0.8489, 0.2062], ["H", "2a", 0.2761, 0.5942, 0.8146], ["H", "2a", 0.362, 0.2702, 0.7938], ["H", "2a", 0.3637, 0.0119, 0.1972], ["H", "2a", 0.4185, 0.5072, 0.5005], ["H", "2a", 0.4576, 0.906, 0.7061], ["Ni", "2a", 0.1434, 0.038, 0.9271], ["C", "2a", 0.0012, 0.6532, 0.6802], ["C", "2a", 0.0703, 0.7404, 0.9161], ["C", "2a", 0.0948, 0.6182, 0.8223], ["C", "2a", 0.2062, 0.9562, 0.2172], ["C", "2a", 0.2936, 0.2219, 0.7028], ["C", "2a", 0.3863, 0.5322, 0.1481], ["C", "2a", 0.3874, 0.5688, 0.4103], ["C", "2a", 0.4856, 0.014, 0.7165], ["O", "2a", 0.064, 0.2339, 0.981], ["O", "2a", 0.1861, 0.8401, 0.8787], ["O", "2a", 0.1743, 0.5209, 0.1575], ["O", "2a", 0.4951, 0.0524, 0.9594], ["S", "2a", 0.0985, 0.9958, 0.3896], ["S", "2a", 0.4989, 0.7367, 0.4412]], "relaxed_in": "r²SCAN+rVV10", "starting_structure": "a measured one from the Crystallography Open Database"}, "values": {"filled_shells": {"N 2p": {"electrons_per_atom": 3.7, "centre_eV": -6.09, "lower_mark_eV": -9.9, "upper_mark_eV": -2.1}, "H 1s": {"electrons_per_atom": 0.6, "centre_eV": -6.61, "lower_mark_eV": -10.7, "upper_mark_eV": -3.4}, "Ni 3d": {"electrons_per_atom": 8.3, "centre_eV": -1.58, "lower_mark_eV": -4.4, "upper_mark_eV": -0.5}, "C 2p": {"electrons_per_atom": 2.6, "centre_eV": -6.36, "lower_mark_eV": -9.8, "upper_mark_eV": -3.5}, "O 2p": {"electrons_per_atom": 4.7, "centre_eV": -4.25, "lower_mark_eV": -8.2, "upper_mark_eV": -1.6}, "S 3p": {"electrons_per_atom": 4.0, "centre_eV": -2.89, "lower_mark_eV": -6.6, "upper_mark_eV": -0.7}}, "shares_within_0.3_eV_of_the_valence_band_top_percent": {"Ni 3d": 38, "N 2p": 25, "O 2p": 18, "S 3p": 8, "C 2p": 3, "H 1s": 1, "the rest": 6}, "shares_within_0.3_eV_of_the_conduction_band_bottom_percent": {"Ni 3d": 76, "O 2p": 8, "C 2p": 4, "N 2p": 3, "S 3p": 3, "H 1s": 1, "the rest": 6}, "shares_of_the_highest_filled_state_percent": {"Ni 3d": 37, "N 2p": 27, "O 2p": 21, "S 3p": 5, "C 2p": 3, "H 1s": 1, "the rest": 6}, "shares_of_the_lowest_empty_state_percent": {"Ni 3d": 78, "O 2p": 11, "C 2p": 4, "S 3p": 1, "H 1s": 1, "the rest": 5}, "other_spins_edge_below_the_valence_band_top_eV": 0.41, "other_spins_edge_above_the_conduction_band_bottom_eV": 0.57, "top_and_bottom_have_opposite_spins": true}, "ground_state": {"method": "r²SCAN+rVV10", "program": "our DFT code", "energy_above_hull_meV_per_atom": 196, "magnetic_order": "ferromagnetic", "kind_of_order_is_decided_in_this_method": false}, "notes_on_the_results": {"notes": ["What a shell has below the lowest energy that is counted, as in the 2s bands of N, O and F, is left out, so its count can be short. That limit may run through a band here, so the marks and centres of H 1s may depend on it.", "The remaining notes are on the crystal's structure and ground state.", "Its volume ends 6% smaller than in the measured structure from which it began. The calculation leaves out thermal and zero-point expansion.", "The magnetic order is undecided, since the lowest states are too close to rank with confidence.", "The gap depends on the order: in r²SCAN+rVV10 and on the same k-points, another state, with opposed spins and no net moment, has a gap that is 0.07 eV wider."]}, "run_times": {"this_property": ["Our DFT code, r²SCAN+rVV10 single point with density of states (58 atoms, 45 k-points, 360-point k-mesh for the density of states, spin-polarised): 8.3 min on 16 vCPUs (AMD EPYC)."]}}